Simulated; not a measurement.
{"subject": "Diffusion of one Au adatom on Rh(110)", "series": ["Adatoms on Rh(110), in which the adatom changes", "Au adatoms on metals' fcc (110) faces, in which the substrate's metal changes"], "substrate": "The cell has Rh₈₄ and one adatom, in 10.69 × 11.34 Å at 90°, and is 23.5 Å high. It was cut from the fcc crystal (a = 3.780 Å in PBEsol), with close-packed rows along x, and its lowest 36 atoms are held. The clean slab was relaxed in each semilocal method, also from one random shake, which found nothing lower by over 0.02 eV. No other reconstruction was tried, whatever the real face does.", "method": {"PBEsol": "Plane-wave PAW in the DFT code, with a cutoff of 420 eV (the middle of a smooth one), 3 × 3 k-points centred on Γ, Gaussian smearing of 0.15 eV extrapolated to zero, and a dipole correction. Sites and saddles were run without spin, unless a test of each found a lower magnetic state. Each site and saddle is converged to 0.03 eV/Å on DFT's own forces, and each saddle's DFT curvature along its path is negative or nearly zero, unless a doubt says otherwise. Forces had an SCF tolerance of 1e-6 eV an atom, which is looser than the default. Each energy had the default, and the program's search for lower electronic states. In a magnetic slab that search keeps the order of the slab's moments.", "r²SCAN+rVV10": "Converged in the same way at its own lattice constant (+0.2%), with a cutoff of 450 eV. It had a search of its own, from PBEsol's paths.", "RPBE": "Converged in the same way at its own lattice constant (+1.9%), with a cutoff of 420 eV. Its points began at PBEsol's, and it had no search of its own for other sites or paths.", "search": "The learned potential PET-MAD-S v1.6.0, corrected to this case's 21 PBEsol points, proposed the structures. From 7 unlike places it found 1 site and traced 2 paths between sites, and 2 exchanges with one surface atom, of which DFT followed the lowest if it came within about 0.6 eV of the hops. Every energy here is DFT's, but which sites a saddle joins, and the stability of each point in other directions, rest on that corrected potential.", "left_out": "The energies have no zero-point or thermal part, and no spin–orbit coupling. The cell is neutral, and the surface has no defects but those named."}, "known_errors": ["Against 87 measured barriers on flat faces, mostly of metals, r²SCAN+rVV10's median error is 26% (0.08 eV), more often too high than too low, which misses our mark of 20%. Between cases that share an adatom or a substrate and differ by over 0.1 eV, it has the right order in 169 of 186 pairs, with a mean error of 47% of the mean difference. The measurements have errors too, and those of different laboratories sometimes differ severalfold. On the 67 that all three have, the median errors are 25% in r²SCAN+rVV10, 26% in PBEsol and 19% in RPBE.", "Against 26 measured adsorption energies of metal atoms, nearly all on metals, r²SCAN+rVV10's median error is 26% (0.53 eV; always guessing the measured median gives 15%), and it binds too strongly in 21. That misses our mark of 10%.", "A harder search from other starts, begun on another potential, was made for 24 random cases of this sort. It changed none of 31 barriers by over 0.03 eV, and 2 more had a value in only one of the searches. Rearranged structures are only met by chance, and it met one over 0.1 eV below the usual search's lowest in 1 of those cases. In one its lowest site was 1.6 eV (20%) higher.", "In 15 random cases on flat metals, two more layers with a finer k-mesh and more vacuum changed barriers by a mean of 0.01 eV (2% of their mean size) and at most 0.03 eV, and adsorption energies by a mean of 0.04 eV (1% or less of their mean size) and at most 0.14 eV. In 1 case the larger cell gave no barrier. In one more the two cells' lowest sites were unlike structures, 2.8 eV apart.", "In 11 random cases on flat metals, a wider cell changed barriers by a mean of 0.01 eV (3% of their mean size) and at most 0.07 eV, and adsorption energies by a mean of 0.04 eV (1% of their mean size) and at most 0.11 eV. In one more the two cells' lowest sites were unlike structures, 1.1 eV apart."], "meanings": "An adsorption energy is from the clean slab and the free atom, and is negative where the atom binds. A barrier for hopping is the highest saddle on the lowest route that was found from the adatom's lowest site to a copy of it, less that site's energy. A structure counts as rearranged, and not as a site, if an atom of the slab has left its place, or if the adatom lies over 2 Å below where it would touch the slab from above (by covalent radii). In an exchange the adatom takes a surface atom's place, and that atom becomes the adatom. Its barrier also counts from the lowest site.", "doubts": ["Some of these results are doubtful; see the notes after them."], "energies_eV": {"barrier for hopping, in the easiest direction": {"PBEsol": 0.615, "r²SCAN+rVV10": 0.55, "RPBE": 0.44}, "barrier for hopping, in any other direction": {"PBEsol": 1.164, "r²SCAN+rVV10": 1.095, "RPBE": 0.771}, "barrier for exchange with a surface atom": {"PBEsol": 1.076, "r²SCAN+rVV10": 0.908, "RPBE": 0.948}, "adsorption energy": {"PBEsol": -4.079, "r²SCAN+rVV10": -4.084, "RPBE": -2.926}}, "agreement_between_methods": ["The barrier for hopping spans 0.175 eV among these 3 methods, or 33% of their mean size.", "The adsorption energy spans 1.158 eV among these 3 methods, or 31% of their mean size.", "Of the easiest hop and exchange, the easiest hop is lower in PBEsol, r²SCAN+rVV10 and RPBE.", "They agree on the sign of each energy that more than one of them gives."], "rates_per_second": {"about": "At 25, 100, 250 and 400 °C, for crossing one copy of that saddle from the site that its barrier counts from, by transition-state theory with no tunnelling or recrossing. Every method takes PBEsol's prefactors, which treat the adatom alone, on a held slab, as a quantum harmonic oscillator. The prefactors haven't been checked against measurements, and an error of 0.1 eV in a barrier changes a rate 49-fold at 25 °C and 5.6-fold at 400 °C.", "hopping, in the easiest direction": {"prefactor": "1.7e12, 1.7e12, 1.7e12, 1.7e12 (from vibrations of 1.7, 2.8 and 3.3 THz at the site, and 3.0 and 3.1 THz across the saddle)", "PBEsol": "6.8e1, 8.3e3, 2.0e6, 4.2e7", "r²SCAN+rVV10": "8.5e2, 6.3e4, 8.5e6, 1.3e8", "RPBE": "6.2e4, 1.9e6, 9.7e7, 8.5e8", "fastest_over_slowest": "9.1e2, 2.3e2, 49, 20"}, "hopping, in any other direction": {"prefactor": "2.3e12, 2.3e12, 2.3e12, 2.3e12 (from vibrations of 1.7, 2.8 and 3.3 THz at the site, and 1.9 and 3.5 THz across the saddle)", "PBEsol": "4.9e-8, 4.4e-4, 1.4e1, 4.5e3", "r²SCAN+rVV10": "7.2e-7, 3.8e-3, 6.6e1, 1.5e4", "RPBE": "2.2e-1, 9.0e1, 8.7e4, 3.9e6", "fastest_over_slowest": "4.4e6, 2.0e5, 6.1e3, 8.8e2"}, "exchange with a surface atom": {"prefactor": "1.7e12, 1.7e12, 1.7e12, 1.7e12 (assumed to be that for hopping in the easiest direction, so these rates may be tenfold off or more)", "PBEsol": "1.1e-6, 4.9e-3, 7.3e1, 1.5e4", "r²SCAN+rVV10": "7.6e-4, 9.2e-1, 3.0e3, 2.7e5", "RPBE": "1.6e-4, 2.6e-1, 1.2e3, 1.3e5", "fastest_over_slowest": "6.9e2, 1.9e2, 42, 18"}}, "routes_in_PBEsol": {"barrier for hopping, in the easiest direction": "The route runs along the close-packed rows. On the corrected potential the route has 1 move, of 2.7 Å, and advances by (2.7, 0.0) Å.", "barrier for hopping, in any other direction": "The route runs across the close-packed rows. On the corrected potential the route has 1 move, of 3.8 Å, and advances by (0.0, -3.8) Å.", "barrier for exchange with a surface atom": "On the corrected potential the Rh atom that is pushed out ends 4.8 Å from where the adatom was, across the close-packed rows."}, "sites_and_saddles_in_PBEsol": {"lowest site": {"place": "a hollow of the trough", "nearest_neighbours_A": "1 Rh at 2.68, 4 Rh at 2.72", "height_over_the_clean_slab's_outermost_atom_A": 1.41, "most_displaced_atom_of_the_slab": "Rh, by 0.08 Å", "adatom's_Bader_charge_e": -0.25, "adatom's_Hirshfeld_moment_muB": 0.0, "change_in_the_work_function_eV": 0.06, "atoms_around_the_adatom_A": "Au 0.00 0.00 0.00; Rh 0.00 0.00 -2.68; Rh 1.36 -1.91 -1.38; Rh 1.36 1.91 -1.38; Rh -1.36 -1.91 -1.38; Rh -1.36 1.91 -1.38; Rh 2.68 0.00 -2.60; Rh -2.68 0.00 -2.60"}, "saddle of the hop in the easiest direction": {"energy_over_the_lowest_site_eV": 0.615, "place": "a long bridge, in the trough", "nearest_neighbours_A": "2 Rh at 2.56", "height_over_the_clean_slab's_outermost_atom_A": 1.64, "most_displaced_atom_of_the_slab": "Rh, by 0.08 Å", "adatom's_Bader_charge_e": -0.21, "adatom's_Hirshfeld_moment_muB": 0.0, "change_in_the_work_function_eV": 0.03, "adatom's_rough_share_of_the_motion_along_the_path": 0.97, "atoms_around_the_adatom_A": "Au 0.00 0.00 0.00; Rh 0.00 1.97 -1.63; Rh 0.00 -1.97 -1.63; Rh -1.34 0.00 -2.83; Rh 1.34 0.00 -2.83; Rh 2.67 1.90 -1.62; Rh -2.68 1.90 -1.62; Rh -2.68 -1.90 -1.62; Rh 2.68 -1.90 -1.62"}, "saddle of the hop in another direction": {"energy_over_the_lowest_site_eV": 1.164, "place": "a short bridge, on a row", "nearest_neighbours_A": "2 Rh at 2.57", "height_over_the_clean_slab's_outermost_atom_A": 2.21, "most_displaced_atom_of_the_slab": "Rh, by 0.05 Å", "adatom's_Bader_charge_e": -0.21, "adatom's_Hirshfeld_moment_muB": 0.0, "change_in_the_work_function_eV": -0.01, "adatom's_rough_share_of_the_motion_along_the_path": 1.0, "atoms_around_the_adatom_A": "Au 0.00 0.00 0.00; Rh -1.38 0.00 -2.17; Rh 1.38 0.00 -2.17; Rh 0.00 1.88 -3.40; Rh 0.00 -1.88 -3.40; Rh 1.33 3.78 -2.20; Rh -1.34 3.78 -2.20; Rh 1.33 -3.78 -2.20; Rh -1.34 -3.78 -2.20; Rh 4.02 0.00 -2.20; Rh -4.02 0.00 -2.20"}, "saddle of the exchange": {"energy_over_the_lowest_site_eV": 1.076, "nearest_neighbours_A": "1 Rh at 2.59, 1 Rh at 2.61, 1 Rh at 2.66, 1 Rh at 2.82, 1 Rh at 2.95", "height_over_the_clean_slab's_outermost_atom_A": 1.12, "most_displaced_atom_of_the_slab": "Rh, by 1.17 Å, with its neighbours 1 Rh at 2.47, 1 Rh at 2.49, 1 Au at 2.59, 1 Rh at 2.75, 1 Rh at 2.79, 1 Rh at 2.86 Å", "adatom's_Bader_charge_e": -0.27, "adatom's_Hirshfeld_moment_muB": 0.0, "change_in_the_work_function_eV": 0.1, "adatom's_rough_share_of_the_motion_along_the_path": 0.61, "atoms_around_the_adatom_A": "Au 0.00 0.00 0.00; Rh -0.51 -2.48 -0.54; Rh 0.87 0.44 -2.42; Rh -0.49 2.36 -1.11; Rh 2.12 -1.51 -1.09; Rh -1.80 0.41 -2.30; Rh 2.18 2.30 -1.09; Rh -3.07 -1.52 -1.10; Rh -0.48 -1.47 -3.67; Rh -3.15 2.32 -1.10"}, "end of the exchange": {"nearest_neighbours_A": "2 Rh at 2.71, 1 Rh at 2.72, 1 Rh at 2.76, 2 Rh at 2.77, 1 Rh at 2.82, 1 Rh at 2.85", "height_over_the_clean_slab's_outermost_atom_A": 0.27, "most_displaced_atom_of_the_slab": "Rh, by 2.78 Å, with its neighbours 1 Rh at 2.48, 1 Rh at 2.53, 1 Rh at 2.54, 1 Rh at 2.68, 1 Au at 2.71 Å", "place": "in the place of the atom that it pushed out", "adatom's_Bader_charge_e": -0.26, "adatom's_Hirshfeld_moment_muB": 0.0, "change_in_the_work_function_eV": -0.02, "atoms_around_the_adatom_A": "Au 0.00 0.00 0.00; Rh -1.59 -1.95 0.99; Rh 1.30 1.87 -1.47; Rh 2.71 -0.01 -0.26; Rh 1.31 -1.91 -1.49; Rh -2.76 -0.06 -0.22; Rh -1.39 1.88 -1.48; Rh -1.38 -1.91 -1.54; Rh -0.04 -0.01 -2.85; Rh -0.04 -3.75 -0.24; Rh -0.05 3.76 -0.28; Rh 2.63 -0.01 -2.84; Rh -2.72 -0.01 -2.85"}}, "in_the_other_searches": {"r²SCAN+rVV10": {"lowest site": {"place": "a hollow of the trough", "nearest_neighbours_A": "1 Rh at 2.71, 4 Rh at 2.73", "size_of_the_adatom's_moment_muB": 0.1}, "saddle of the easiest hop": {"place": "a long bridge, in the trough", "nearest_neighbours_A": "2 Rh at 2.57", "size_of_the_adatom's_moment_muB": 0.09}}}, "clean_surface": {"work_function_eV": {"PBEsol": 4.78, "r²SCAN+rVV10": 4.71, "RPBE": 4.5}, "top_layer's_d_band_centre_from_the_Fermi_level_eV": {"PBEsol": {"Rh": -1.75}}, "largest_Hirshfeld_moment_of_an_atom_muB": {"PBEsol": 0.0, "r²SCAN+rVV10": 0.97, "RPBE": 0.0}}, "free_atom": {"moment_muB": {"PBEsol": 1.0, "r²SCAN+rVV10": 1.0, "RPBE": 1.0}}, "notes_on_the_results": {"doubts": ["The clean slab is magnetic in r²SCAN+rVV10 (up to 0.97 μB on an atom), but not in PBEsol and RPBE. That magnetism may be an error of the functional, which its values then carry."]}, "run_times": ["r²SCAN+rVV10 relaxation of a bulk metal in the DFT code (1 atoms): 9 s on 8 vCPUs (AMD EPYC).", "r²SCAN+rVV10 relaxation of a clean slab (84 atoms): 2,043 s on 16 vCPUs (AMD EPYC).", "PBEsol relaxation of a bulk metal in the DFT code (1 atoms): 8 s on 8 vCPUs (AMD EPYC).", "PBEsol relaxation of a clean slab, 2 runs (84 atoms): 88 to 456 s each on 16 vCPUs (AMD EPYC).", "search for sites and paths on the learned potential PET-MAD-S v1.6.0 (85 atoms): 226 s on 8 vCPUs (Intel Xeon).", "PBEsol single points that steer the search in the DFT code, 2 runs (85 atoms): 17 to 19 s each on one H100.", "search for sites and paths on the learned potential PET-MAD-S v1.6.0, corrected to the DFT points so far, 6 runs (85 atoms): 115 to 386 s each on 8 vCPUs (AMD EPYC, Intel Xeon).", "PBEsol points that settle a minimum, and its search for lower states, in the DFT code, 2 runs (85 atoms): 36 to 45 s each on one H100.", "PBEsol points that settle a saddle, and its search for lower states, in the DFT code, 4 runs (85 atoms): 35 to 62 s each on one H100.", "PBEsol single point of a clean slab, with the search for lower states, in the DFT code (84 atoms): 378 s on 16 vCPUs (AMD EPYC).", "PBEsol states of a free atom in the DFT code (1 atoms): 10 s on 8 vCPUs (AMD EPYC).", "PBEsol single points for the adatom's vibrations in the DFT code, 3 runs (85 atoms): 24 to 47 s each on one H100.", "r²SCAN+rVV10 single point of a clean slab, with the search for lower states, in the DFT code (84 atoms): 506 s on 16 vCPUs (AMD EPYC).", "r²SCAN+rVV10 states of a free atom in the DFT code (1 atoms): 21 s on 8 vCPUs (AMD EPYC).", "r²SCAN+rVV10 points that settle a minimum, and its search for lower states, in the DFT code, 2 runs (85 atoms): 44 to 58 s each on one H100.", "r²SCAN+rVV10 points that settle a saddle, and its search for lower states, in the DFT code, 4 runs (85 atoms): 47 to 80 s each on one H100.", "r²SCAN+rVV10 single points that steer the search in the DFT code, 2 runs (85 atoms): 17 to 28 s each on one H100.", "RPBE relaxation of a bulk metal in the DFT code (1 atoms): 8 s on 8 vCPUs (AMD EPYC).", "RPBE relaxation of a clean slab, 2 runs (84 atoms): 84 to 387 s each on 16 vCPUs (AMD EPYC).", "RPBE single point of a clean slab, with the search for lower states, in the DFT code (84 atoms): 395 s on 16 vCPUs (AMD EPYC).", "RPBE states of a free atom in the DFT code (1 atoms): 9 s on 8 vCPUs (AMD EPYC).", "RPBE points that settle a minimum, and its search for lower states, in the DFT code (85 atoms): 41 s on one H100.", "RPBE points that settle a saddle, and its search for lower states, in the DFT code, 4 runs (85 atoms): 38 to 51 s each on one H100."]}